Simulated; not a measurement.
{"material": "amorphous In₃₅Zn₂₅Ge₂₁Sn₁₉ oxide", "nominal_atomic_percent": {"Ge": 8.16, "In": 13.59, "O": 61.17, "Sn": 7.38, "Zn": 9.71}, "how_its_cells_were_made": "The learned potential PET-MAD-S 1.6 cooled 6 melts of about 102 atoms (starting temperature 3400 to 3900 K) at 74 to 86 K/ps, with its pressure corrected to DFT's, to 45% of their starting temperature, and then to 300 K in a few ps. VASP, in r²SCAN+rVV10 without spin, then relaxed each glass's atoms and volume at 0 K. Springs kept the hot anions from pairing. So fast a quench leaves more disorder than a real glass has, and the composition may really crystallise or unmix.", "cell": "Number 1 of 6. One cell's values scatter about the glass's.", "atoms_in_the_cell": {"Ge": 8, "In": 14, "O": 61, "Sn": 7, "Zn": 10}, "structure": {"method": "A learned potential's quench, last relaxed in r²SCAN+rVV10 by our DFT code.", "cubic_cell_side_angstrom": 10.817, "positions_angstrom": {"Ge": [[8.49, 2.66, 8.78], [10.71, 1.27, 5.89], [10.23, 6.12, 4.1], [8.01, 3.94, 6.5], [6.43, 10.38, 0.66], [6.37, 8.95, 7.31], [8.51, 0.29, 2.97], [8.29, 8.14, 9.88]], "In": [[5.15, 1.24, 9.01], [3.22, 0.33, 3.21], [1.33, 5.57, 6.81], [3.87, 3.56, 6.77], [0.91, 7.87, 9.59], [3.66, 5.21, 9.56], [4.08, 8.45, 10.11], [1.83, 6.07, 1.48], [9.27, 6.86, 7.25], [5.2, 6.59, 1.95], [0.45, 9.04, 1.86], [6.13, 3.29, 0.65], [6.25, 0.98, 5.65], [10.5, 2.08, 0.59]], "O": [[8.43, 7.27, 0.7], [3.72, 6.63, 0.46], [4.55, 3.04, 1.92], [6.26, 1.17, 10.72], [9.89, 8.8, 9.54], [3.97, 1.61, 7.37], [0.22, 10.8, 0.76], [7.6, 9.67, 10.4], [5.31, 5.28, 3.66], [1.29, 1.73, 6.84], [10.25, 8.41, 6.17], [0.14, 6.25, 8.44], [1.07, 10.25, 8.75], [8.02, 8.53, 7.91], [2.82, 7.32, 8.75], [3.24, 0.76, 1.16], [9.37, 9.58, 2.79], [10.72, 4.71, 3.16], [2.11, 4.56, 0.06], [4.38, 3.07, 10.06], [2.16, 7.15, 5.71], [5.44, 2.89, 5.45], [7.86, 4.16, 1.95], [5.11, 8.06, 6.27], [10.32, 5.61, 5.77], [10.03, 4.12, 10.69], [6.92, 0.02, 2.27], [3.61, 10.56, 9.23], [2.19, 4.3, 8.19], [8.58, 6.5, 3.75], [3.98, 7.69, 3.49], [0.06, 10.64, 4.91], [0.33, 7.19, 0.77], [1.88, 9.59, 3.31], [9.22, 1.69, 2.22], [2.58, 9.67, 6.26], [9.46, 0.65, 7.01], [4.91, 10.63, 4.35], [6.51, 7.96, 2.85], [7.51, 3.65, 9.86], [2.99, 2.14, 4.14], [4.84, 5.08, 7.89], [9.31, 1.43, 9.67], [7.22, 2.53, 7.44], [6.19, 5.47, 0.36], [8.05, 3.72, 4.8], [5.69, 8.01, 8.77], [2.63, 4.98, 2.95], [9.43, 3.69, 7.64], [1.27, 2.66, 1.97], [10.68, 2.62, 4.75], [8.15, 6.4, 9.25], [2.17, 8.93, 0.21], [1.57, 1.98, 10.15], [6.06, 10.7, 7.53], [5.08, 9.33, 0.84], [0.42, 7.47, 3.59], [2.51, 4.46, 5.43], [7.55, 5.61, 6.75], [7.11, 9.28, 5.58], [8.13, 0.74, 4.62]], "Sn": [[2.91, 2.77, 0.74], [2.44, 0.32, 7.55], [1.51, 3.46, 3.82], [1.96, 0.03, 10.57], [8.31, 5.25, 0.23], [5.48, 8.71, 4.35], [1.1, 8.85, 5.06]], "Zn": [[8.99, 9.88, 5.77], [3.38, 7.96, 7.03], [9.93, 10.61, 8.74], [0.65, 4.39, 9.44], [8.35, 7.98, 2.5], [7.19, 5.14, 3.73], [3.4, 6.09, 4.39], [6.36, 6.1, 8.31], [9.24, 3.27, 3.33], [4.67, 3.39, 3.77]]}}, "density": {"method": "The volume that VASP's r²SCAN+rVV10 gave after the learned potential's quench.", "known_error": "It was 4% from the measured density (root mean square) in 45 oxide glasses and dense films.", "g_per_cm3": 6.1}, "thermal_conductivity": {"method": "Calculated by the harmonic theory of Allen and Feldman, in r²SCAN+rVV10 without spin, by our plane-wave PAW DFT code. That relaxed the cell's atoms again at its volume, to 0.003 eV/Å, and found its force constants by perturbation theory, at 500 eV and Γ. They were interpolated to 4×4×4 wavevectors, with the long-ranged forces of the Born charges. A mode's diffusivity sums its couplings to the others by the heat flux, and we gave that sum's delta function a Gaussian's standard deviation of 1 meV, which is four spacings of the lower half of the modes. The modes have Bose–Einstein statistics, and the structure is frozen at every temperature. Anharmonicity, the long free paths of sound waves, any electrons' heat and a film's interfaces are left out.", "known_error": "It usually reads low, and it failed its check on films. For about 55 bulk oxide glasses at room temperature, it gave a median 0.8 of the measured value, and 0.65 to 1.1 for eight in ten. About a quarter of those were measured as diffusivities, which we multiplied by our own heat capacities. For 19 oxide and nitride films the median was 0.8 too, but that range was 0.5 to 1.6, and it predicted the changes between one laboratory's films no better than assuming none. In–Zn and In–Ga–Zn oxides read 0.45 to 0.75, and no oxide of Hf or Zr could be checked. Other temperatures are nearly unchecked, and the cold values can be much lower still, as Si₃N₄'s was at 100 K.", "at_300_k_w_per_m_k": 0.74, "along_x_y_and_z_at_300_k_w_per_m_k": [0.711, 0.758, 0.751], "by_temperature_w_per_m_k": {"100 K": 0.429, "150 K": 0.556, "200 K": 0.642, "250 K": 0.7, "300 K": 0.74, "400 K": 0.789, "500 K": 0.815, "600 K": 0.831}}, "dielectric_response": {"method": "Perturbation theory in r²SCAN+rVV10 by our DFT code, on a shifted 2×2×2 mesh, with the ions' part from the harmonic modes at Γ. One soft mode can dominate that part in a cell.", "known_error": "These weren't themselves checked against measurements. In 356 oxide cells both constants were a median 2% above those of a method in VASP, whose static constant erred by about 25% against measured oxides. That one was 1.6 to 1.8 times too high for five of nine films with much La or Zr, and only 0.4 to 0.6 of the four highest measured constants, those of Nb₂O₅, SrTa₂O₆, LaLuO₃ and a bismuth borate.", "electronic_dielectric_constant": 4.1, "static_dielectric_constant": 12.8, "mean_born_charges_e": {"Ge": 3.49, "In": 3.27, "O": -2.02, "Sn": 3.89, "Zn": 2.2}}, "run_times": ["r²SCAN+rVV10 relaxation, perturbation theory with a field and Allen–Feldman sums in our DFT code (100 atoms): 715 s on 16 vCPUs (AMD EPYC)."]}